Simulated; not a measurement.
{"property": "capture of carriers at a defect's level", "host": "zinc-blende GaAs", "formula": "GaAs", "space_group": "F-43m", "defect": "C on a site of As next to Cu on a site of Ga", "symbol": "C_As–Cu_Ga", "level": "(0/-1)", "series": ["Capture at the levels of C_As–Cu_Ga in zinc-blende GaAs", "Capture at the (0/-1) level of C_As in zinc-blende GaAs, alone and with a neighbouring defect", "Capture at the (0/-1) level of Cu_Ga in zinc-blende GaAs, alone and with a neighbouring defect"], "method": "Every value is calculated by DFT, and not measured, in our plane-wave PAW DFT code. Each is under its method's name: the screened hybrid HSE06; DD-r²SCAN, which is r²SCAN with a share of 1/ε∞ = 0.086 of unscreened exact exchange; the middle-range hybrid HISS; or plain r²SCAN, whose gap is too narrow. The cell has 216 sites, on r²SCAN's lattice, with one mean-value k-point and smooth cutoffs centred on 390 eV (HSE06 and HISS) and 450 eV (DD-r²SCAN and r²SCAN). The defect's runs and the band edges take large frozen cores for As. Each charge's start came from a search of many sites, shapes and spins in r²SCAN and HSE06, on an earlier build. HSE06 relaxed those starts. To find two states that a downhill path joins, one charge's structure is then given the other charge and relaxed. Each method relaxed both states at those spins, and followed each along the line through the minima, with closed shells kept unpolarised. Lower electronic states were searched for at both minima's structures, and not at the other points. The points take a looser SCF tolerance than the default, which moved a test's energy by under 0.2 meV. Where the carrier leaves its orbital on the defect, the difference of the two curves is extended as a straight line. Levels have Kumagai and Oba's correction (Phys. Rev. B 89, 195205), and count from that method's own band edges. The ions beyond the cell are added, as a second vibration that a point charge displaces, to the relaxation energies, Huang–Rhys factors, light, barriers and cross-sections. Cross-sections follow Alkauskas, Yan and Van de Walle (Phys. Rev. B 90, 075202), on each method's anharmonic curves. All take HSE06's electron–phonon coupling with the bands within 26 meV of the edge, uncorrected for the cell's charge, and a point charge's Sommerfeld factor at HSE06's harmonic mean mass. That analysis is by our own code. There is no spin–orbit coupling, dispersion term, vibrational entropy or narrowing of the gap by vibrations.", "lab_check": {"result": "This kind missed most of the marks that were set before it was compared with measurements. Only its levels passed. The figures are HSE06's, mostly for Si, Ge and GaN, and no gate oxide or silicon nitride was checked.", "levels": "Passed in HSE06 and DD-r²SCAN, and missed in the other two. 55 of 57 were found, and missed by 0.13 eV on average (10% of the gap), and by up to 0.67. DD-r²SCAN's missed by 0.13, HISS's by 0.18 and r²SCAN's by 0.28. Differences within a host missed by 0.14 eV, which is 90% of their mean size, though those over 0.2 eV had the right sign in 93% of pairs. The only three in oxides (Ga₂O₃ and ZnO) were all about 0.4 eV too shallow (34 to 71% of their depth). HSE06's gaps of GaN and AlN are 8% too narrow, and the other hybrids' 5 to 16% too wide. Oxides' gaps may be further off.", "relaxation_energies": "Missed. 20 were too large by 0.17 eV on average (53% of the measured mean), as an offset and not a factor, and the other hybrids' were larger still. In GaN about 0.07 eV of that comes from how the measured ones are defined. Changes within a host were good to 28%, and those over 0.1 eV had the right sign in 96% of pairs. Ten phonon energies were 37% too low, largely as they leave out the ions beyond the cell.", "light": "Missed. All 16 energies were too low, by 0.45 eV on average (17%; DD-r²SCAN's missed by 12% and HISS's by 11%) and by up to 1.3 in ZnO, though changes over 0.2 eV within a host all had the right sign. Ten widths in GaN were within 11% on average, but their order was unreliable.", "cross_sections": "Missed badly. 30 of 44 got a value. The 16 that release under three times their relaxation energy were off by a median factor of 10, and by up to 10⁵. The other 14 were off by a median factor of about 6,000, and by up to 10¹⁰ or more, nearly all too low, as were all 7 at attractive centres.", "barriers": "Missed. The cross-sections' own had a value for only 11, which missed by 0.02 eV on average, or as much as their size. Of the 16 classical barriers on the curves, 8 were under 0.1 eV, and the rest were 0.12 to 2.3 eV. So a high barrier or a small cross-section here doesn't show that the real capture is slow."}, "known_error": "A random sample, of 69 levels of 25 defects, was repeated in HSE06 in a cell about twice as large, at one k-point. In gaps over 2 eV the levels moved by 0.3% of the gap on average, the relaxation energies by 1.5% of their mean and the barriers by 5% of theirs. In narrower gaps those were 1.3%, 7% and 27%, the last mostly in a few cases. Cross-sections typically moved under twofold, but at worst by over 10⁵ (in Ge). By the later, fuller set of those repeats, about one in nine distances between the minima, and one in seven Huang–Rhys factors, moved by 10% or more. Searching 26 crossings in all coordinates changed their barriers by about 20% of their mean, and lowered 5 by over 0.1 eV. In a small cell, VASP's HSE06 repeated 172 sums of the two relaxation energies to 0.3% of their mean in the wider gaps, and to 0.5% in the narrower. In one more it ended in another electronic state, and was 55% higher. A barrier that rests on an extended curve is rough. Searching 61 defects again, with three times the random moves, found a lower state at 7 of their 183 stable charges (4%).", "definitions": "Q is the mass-weighted distance along the straight line from the higher charge's minimum (x = 0) to the lower's (x = 1). A charge's relaxation energy is its energy at the other's structure above its own minimum. Its phonon energy is from the cell's curvature along Q about that minimum, and its Huang–Rhys factor counts the phonons in its relaxation. A barrier on the curves is the least classical energy at which the two states meet, with the carrier at its band's edge. Tunnelling or a crossing off the line can make a real activation energy far lower, and a repulsive centre's field adds to it. Marcus's is (released − λ)²/4λ, for the mean relaxation energy λ, where the two are within twofold. A capture is inverted if it releases more than the final charge's relaxation energy. Light's energies are vertical ones, between the level and that band's edge. They're given where they lie in the gap and both charges keep the carrier on the defect, and don't show that it glows. A width is at half height, for a Gaussian. It takes one vibration along the line for all those in the cell, and so is narrower than they would give wherever soft and stiff ones both take part. A cross-section is for direct capture by many phonons alone, into one final structure, and is the coefficient over √(3kT/m), with the density-of-states mass. It leaves out capture through excited or hydrogen-like states, other vibrations, Auger capture and light, so a real one can be far larger. The carrier is taken to be in its band, though many oxides trap holes by themselves. A host's atom between the sites, with an empty site beside it, has sometimes just swung aside by about 1 Å, with its bonds whole. A small v is a vacancy.", "notes_with_values_in_HSE06_unless_they_name_another_method": ["Some of these results are doubtful; see the notes after them."], "band_gap_eV": {"HSE06": 1.35, "DD-r²SCAN": 1.35, "HISS": 1.72, "r²SCAN": 0.96}, "level_above_valence_band_eV": {"HSE06": 0.03, "DD-r²SCAN": 0.08, "HISS": 0.04, "r²SCAN": -0.02}, "distance_between_the_minima_u½Å": {"HSE06": 2.23, "DD-r²SCAN": 1.98, "HISS": 6.58, "r²SCAN": 1.71}, "longest_move_of_an_atom_Å": {"HSE06": 0.14, "DD-r²SCAN": 0.11, "HISS": 0.74, "r²SCAN": 0.07}, "part_of_each_relaxation_energy_from_ions_beyond_the_cell_eV": 0.01, "states": [{"charge": 0, "net_spin_μB": 3, "structure_in_HSE06": "One C lies on a 4-fold site of As, with 3 Ga at 2.01 to 2.02 Å and 1 Cu at 2.03 Å. One Cu lies 0.53 Å from a 4-fold site of Ga, with 1 C at 2.03 Å, 3 As at 2.50 to 2.51 Å and 1 Ga at 3.23 Å. Those two atoms are 2.03 Å apart.", "relaxation_is_a_rough_one_from_an_extended_curve_in": "HSE06, DD-r²SCAN, HISS and r²SCAN", "relaxation_energy_eV": {"HSE06": 0.11, "DD-r²SCAN": 0.09, "HISS": 0.22, "r²SCAN": 0.06}, "phonon_energy_meV": {"HSE06": 13, "DD-r²SCAN": 13, "HISS": 14, "r²SCAN": 12}, "Huang_Rhys_factor": {"HSE06": 7.3, "DD-r²SCAN": 5.9, "HISS": 15.0, "r²SCAN": 4.0}}, {"charge": -1, "net_spin_μB": 2, "structure_in_HSE06": "One C lies on a 4-fold site of As, with 3 Ga at 1.99 to 2.03 Å and 1 Cu at 2.01 Å. One Cu lies 0.55 Å from a 4-fold site of Ga, with 1 C at 2.01 Å and 3 As at 2.43 to 2.55 Å. Those two atoms are 2.01 Å apart.", "relaxation_energy_eV": {"HSE06": 0.13, "DD-r²SCAN": 0.11, "HISS": 0.21, "r²SCAN": 0.09}, "phonon_energy_meV": {"HSE06": 14, "DD-r²SCAN": 14, "HISS": 8, "r²SCAN": 14}, "Huang_Rhys_factor": {"HSE06": 8.3, "DD-r²SCAN": 7.0, "HISS": 23.0, "r²SCAN": 5.3}}], "electron_capture": {"reaction": "C_As–Cu_Ga(0) + e⁻ → C_As–Cu_Ga(-1)", "centre": "neutral", "energy_released_eV": {"HSE06": 1.32, "DD-r²SCAN": 1.27, "HISS": 1.68, "r²SCAN": 0.98}, "barrier_rests_on_an_extended_curve_in": "HSE06, DD-r²SCAN, HISS and r²SCAN", "barrier_on_the_curves_eV": {"HSE06": "over 2.5", "DD-r²SCAN": "over 2.5", "HISS": "over 2.5", "r²SCAN": 2.21}, "Marcus's_barrier_eV": {"HSE06": "over 2.5", "DD-r²SCAN": "over 2.5", "HISS": "over 2.5", "r²SCAN": "over 2.5"}, "emitted_light_eV": {"HSE06": 1.19, "DD-r²SCAN": 1.16, "HISS": 1.48, "r²SCAN": 0.9}, "its_width_at_0_K_eV": {"HSE06": 0.1, "DD-r²SCAN": 0.1, "HISS": 0.07, "r²SCAN": 0.1}, "doubts_on_the_cross_section": "In HSE06 the capture releases over three times its relaxation energy, where one vibration gives far too little, and other routes usually take over.", "direct_multiphonon_cross_section_at_300_K_cm²": {"HSE06": "under 1e-24", "DD-r²SCAN": "under 1e-24", "r²SCAN": "under 1e-24"}, "in_HSE06": {"coupling_eV_per_u½Å": 0.0095, "coupling_taken_at": "C_As–Cu_Ga(0)", "Sommerfeld_factor_at_300_K": 1.0}}, "hole_capture": {"reaction": "C_As–Cu_Ga(-1) + h⁺ → C_As–Cu_Ga(0)", "centre": "attractive", "energy_released_eV": {"HSE06": 0.03, "DD-r²SCAN": 0.08, "HISS": 0.04, "r²SCAN": -0.02}, "barrier_rests_on_an_extended_curve_in": "HSE06 and DD-r²SCAN", "barrier_on_the_curves_eV": {"HSE06": 0.01, "DD-r²SCAN": 0.0, "HISS": 0.06, "r²SCAN": 0.03}, "Marcus's_barrier_eV": {"HSE06": 0.02, "DD-r²SCAN": 0.0, "HISS": 0.04, "r²SCAN": 0.03}, "absorbed_light_that_frees_the_carrier_eV": {"HSE06": 0.16, "DD-r²SCAN": 0.19, "HISS": 0.24, "r²SCAN": 0.06}, "doubts_on_the_cross_section": "A value over 7.3e-14 cm² passes what s-wave scattering allows at 300 K, so it only shows that the capture is very fast.", "direct_multiphonon_cross_section_at_300_K_cm²": {"HSE06": 5.6e-14, "DD-r²SCAN": 1.6e-13}, "its_range_among_the_hybrids_in_decades": 0.5, "in_HSE06": {"coupling_eV_per_u½Å": 0.023, "coupling_taken_at": "C_As–Cu_Ga(0)", "Sommerfeld_factor_at_300_K": 4.5, "coefficient_at_300_K_cm³_per_s": 8.6e-07, "cross_section_cm²": {"150 K": 9.9e-14, "450 K": 3.8e-14}, "its_activation_energy_near_300_K_eV": -0.02}}, "agreement_between_methods": {"the_level_lies": {"in the gap's lower half": "HSE06, DD-r²SCAN and HISS", "outside the gap": "r²SCAN"}, "the_lower_barrier_on_the_curves_is": {"the hole's": "HSE06, DD-r²SCAN, HISS and r²SCAN"}, "the_electron's_capture_is": {"inverted": "HSE06, DD-r²SCAN, HISS and r²SCAN"}, "the_hole's_capture_is": {"not inverted": "HSE06, DD-r²SCAN, HISS and r²SCAN"}, "range_of_λ_among_the_hybrids_as_percent_of_its_mean": 81}, "atoms_in_HSE06": {"orbital_that_takes_the_carrier": "By Löwdin's projections at x = 0.5 and one k-point, which can make like atoms differ, it has 24% on As3 (mostly p), 12% on Cu1 (mostly d) and 7% on C1 (mostly p), and 17% on the half of the atoms that is furthest from the defect.", "bonds_and_near_distances_that_change_most_Å_from_0_to_-1": ["As3–Cu1 2.509 → 2.434", "As1–Cu1 2.504 → 2.550", "As3–Ga6 2.482 → 2.437", "As2–Cu1 2.508 → 2.550", "C1–Cu1 2.034 → 2.005", "Ga4–As3 2.476 → 2.448"], "columns": "atom | place at x = 0, in Å from the defect's middle | move to x = 1, in Å | moments at x = 0 and 1, in μB | Bader charges likewise", "nearest_atoms": ["C1 | -0.60 -0.58 0.58 | 0.08 -0.02 0.02 | 0.24 0.19 | -1.35 -1.36", "Cu1 | 0.60 0.58 -0.58 | -0.12 0.04 -0.05 | 0.41 0.36 | 0.37 0.38", "Ga1 | -1.72 -1.71 -0.66 | 0.04 0.01 0.01 | 0.02 0.02 | 0.98 0.97", "Ga2 | -1.72 0.66 1.71 | 0.04 -0.01 -0.01 | 0.02 0.02 | 0.98 0.97", "Ga3 | 0.65 -1.70 1.70 | 0.01 -0.04 0.04 | 0.02 0.01 | 0.97 0.99", "As1 | 2.20 2.22 0.44 | -0.01 -0.04 0.01 | 0.23 0.23 | -0.67 -0.66", "As2 | 2.20 -0.44 -2.22 | -0.01 -0.01 0.04 | 0.24 0.23 | -0.66 -0.65", "As3 | -0.44 2.19 -2.19 | 0.02 0.03 -0.03 | 0.30 0.06 | -0.63 -0.74", "Ga4 | -1.92 3.67 -0.87 | 0.01 0.00 -0.07 | 0.03 0.01 | 0.79 0.79", "Ga5 | -1.92 0.87 -3.68 | 0.01 0.07 0.00 | 0.03 0.02 | 0.79 0.79", "Ga6 | 0.90 3.67 -3.67 | -0.05 0.02 -0.02 | 0.02 0.00 | 0.80 0.81"]}, "curves_in_HSE06": {"columns": "x | Q in u½Å | the cell's energy in eV above its own minimum, of C_As–Cu_Ga(0) | of C_As–Cu_Ga(-1). Brackets mark a point that the curve leaves out, as one charge's electrons are changing their state there or before it, and a dash one that wasn't obtained.", "points": ["-5.18 | -11.53 | 2.563 | –", "-3.61 | -8.04 | 1.360 | –", "-2.30 | -5.13 | 0.588 | –", "-1.20 | -2.67 | 0.162 | (0.324)", "0.00 | 0.00 | 0.000 | 0.111", "0.25 | 0.56 | 0.006 | 0.063", "0.50 | 1.11 | 0.023 | 0.028", "0.75 | 1.67 | (0.042) | 0.007", "1.00 | 2.23 | (0.050) | 0.000", "2.10 | 4.68 | (0.203) | 0.149", "3.20 | 7.12 | (0.661) | 0.610", "4.30 | 9.57 | (1.446) | 1.398", "5.49 | 12.22 | – | 2.579"]}, "host_crystal": {"primitive_cell_Å": ["2.8340 -2.8341 0.0000", "-2.8340 0.0000 -2.8340", "2.8340 2.8341 0.0000"], "supercell_matrix": [[3, 6, 3], [3, 0, 3], [3, 0, -3]], "nearest_image_Å": 17, "means_over_directions_in_r²SCAN": {"optical_permittivity": 11.67, "static_permittivity": 13.6, "mean_longitudinal_optical_phonon_meV": 36}, "masses_of_one_band_and_valley_in_HSE06": {"electron": {"density_of_states": 0.061, "harmonic_mean": 0.061}, "hole": {"density_of_states": 0.58, "harmonic_mean": 0.13}}}, "notes_on_the_results": {"notes_with_values_in_HSE06_unless_they_name_another_method": ["At its own structure C_As–Cu_Ga(0) has a lower electronic state than the one whose values are given: by 0.04 eV in r²SCAN (net spin 1 μB).", "In the search for starts C_As–Cu_Ga(-1) had another spin within 0.1 eV, so its spin is undecided.", "In the search for starts this pair at 0 and -1 lay above its separated parts at every Fermi level, so there it isn't bound, and would last only while they can't move.", "In HISS an atom ended over 0.25 Å from its start, so the values are for another structure than HSE06's.", "In HISS an atom moves by over 0.6 Å, so one straight vibration describes the change only roughly.", "In r²SCAN the level lies outside the gap, so one of the two charges would give up its carrier to a band.", "In this host bonds that should be equal can come out slightly unequal. "]}, "run_times": ["HSE06 relaxation and search for lower electronic states in our DFT code, 3 runs (216 atoms): 58 to 139 s each on one H100.", "HSE06 in our DFT code: both charges' relaxations, the points of both curves, and the searches for lower electronic states (216 atoms): 634 s on one H100.", "HSE06 relaxation of the perfect supercell, and band edges in the primitive cell, in our DFT code (216 atoms): 14 s on one H200.", "HSE06 electron–phonon couplings with the band edges in our DFT code (216 atoms): 243 s on one H100.", "DD-r²SCAN in our DFT code: both charges' relaxations, the points of both curves, and the searches for lower electronic states (216 atoms): 863 s on one H100.", "DD-r²SCAN relaxation of the perfect supercell, and band edges in the primitive cell, in our DFT code (216 atoms): 23 s on one H100.", "HISS in our DFT code: both charges' relaxations, the points of both curves, and the searches for lower electronic states (216 atoms): 978 s on one H100.", "HISS relaxation of the perfect supercell, and band edges in the primitive cell, in our DFT code (216 atoms): 31 s on one H200.", "r²SCAN in our DFT code: both charges' relaxations, the points of both curves, and the searches for lower electronic states (216 atoms): 4,851 s on 32 vCPUs (AMD EPYC 9755).", "r²SCAN relaxation of the perfect supercell, and band edges in the primitive cell, in our DFT code (216 atoms): 41 s on 32 vCPUs (AMD EPYC)."]}